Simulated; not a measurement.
{"formula": "Cu2CdGeSe4", "space_group": "Pc", "property": "elastic stiffness", "method": {"name": "r²SCAN, from the stresses under strains of about 1% with the atoms relaxed, at 0 K", "program": "dft", "known_error": "In our tests of r²SCAN on semiconductors and insulators without moments, the bulk modulus was typically 6% from the measured one (167 crystals), and the shear modulus 4%, mostly too high (57). The strained cells have tetrahedra with Blöchl's correction."}, "notes": ["The constants are the independent ones, in Voigt's notation, with x along a and y in the plane of a and b.", "The first three moduli are a polycrystal's, as Hill's means of Reuss's and Voigt's bounds, and they give the sound speeds and the Debye temperature. The hydrostatic bulk modulus is a single crystal's, in the limit of zero pressure. The minimum conductivity is Cahill's estimate of what vibrations alone would carry in the same solid fully disordered, at high temperature, and isn't the crystal's.", "An elastically stable crystal can still have unstable vibrations.", "The remaining notes are on the crystal's structure and ground state.", "r²SCAN puts Cu's and Ag's filled d levels too high, so such a compound's gap is typically 0.6 to 1.1 eV too narrow, and can close."], "caution": "The crystal's structure or ground state is in some doubt; see the notes after the results.", "values": {"bulk_modulus_GPa": 62.5, "shear_modulus_GPa": 24.4, "young_modulus_GPa": 64.8, "poisson_ratio": 0.33, "elastically_stable": true, "elastic_constants_GPa": {"C11": 120, "C12": 40.7, "C13": 37.2, "C22": 97.2, "C23": 48.6, "C33": 93.8, "C44": 22.9, "C55": 20.6, "C66": 20.5, "C15": -0.3, "C25": -0.2, "C35": 1.1, "C46": -0.7}, "density_g_per_cm3": 5.63, "hydrostatic_bulk_modulus_GPa": 62.4, "bulk_modulus_bounds_GPa": [62.4, 62.7], "shear_modulus_bounds_GPa": [23.8, 25.1], "universal_anisotropy_index": 0.29, "bulk_over_shear_modulus": 2.56, "young_moduli_along_x_y_z_GPa": [98.8, 67.6, 66.7], "linear_compressibilities_along_x_y_z_per_TPa": [4.66, 5.3, 6.07], "longitudinal_sound_speed_km_per_s": 4.11, "transverse_sound_speed_km_per_s": 2.08, "mean_sound_speed_km_per_s": 2.33, "debye_temperature_K": 244, "minimum_lattice_thermal_conductivity_W_per_m_K": 0.57}, "measured": ["Measured on Cu2CdGeSe4 (stannite, I-42m): density 5.707 g/cm³ (300 K, X-ray).", "Measured on Cu2CdGeSe4 (α, stannite type, I-42m): density 5.45 g/cm³."], "structure": {"cell": {"a": 6.636, "b": 6.988, "c": 10.376, "beta": 129.68}, "sites": [["Cu", "2a", 0, 0.1574, 0], ["Cu", "2a", 0.2585, 0.324, 0.7512], ["Cd", "2a", 0.7529, 0.3286, 0.245], ["Ge", "2a", 0.5, 0.1695, 0.4981], ["Se", "2a", 0.1561, 0.3433, 0.2482], ["Se", "2a", 0.3455, 0.1467, 0.9813], ["Se", "2a", 0.6188, 0.314, 0.7494], ["Se", "2a", 0.8792, 0.1614, 0.5159]], "relaxed_in": "r²SCAN", "starting_structure": "a calculated one from the Materials Project"}, "ground_state": {"method": "r²SCAN", "program": "dft", "energy_above_hull_meV_per_atom": 15, "magnetic_order": "none"}, "notes_on_the_results": {"notes": ["The remaining notes are on the crystal's structure and ground state.", "Another structure of this formula, one from the Materials Project in space group I-42m, lies 12 meV per atom below the crystal."]}, "run_times": {"this_property": ["r²SCAN relaxation in a fixed cell for the elastic constants, 8 runs (16 atoms, 648 k-points): from 63 s (4 steps) to 2.9 min (6 steps) on 16 vCPUs (AMD EPYC), summing to 16 min."]}}